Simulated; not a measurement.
{"formula": "TiMnCo", "space_group": "Imma", "property": "electric field gradients and quadrupole couplings", "method": {"name": "r²SCAN", "program": "dft", "known_error": "In our tests on 74 crystals, none a known magnet or with a U, 83 quadrupole couplings lay typically 10% from the measured ones, but small ones can be far off, and in four salts with nearly degenerate d orbitals Fe's Mössbauer splittings were mostly 1.6 to 3 times too large."}, "notes": ["The gradients are for atoms at rest. Vzz is the tensor's principal value of largest size. A coupling is the size of eQVzz/h, for the isotope's tabulated quadrupole moment Q (Stone, IAEA, INDC(NDS)-0833, 2021).", "The gradients are those of the magnetic state, whose order, uneven filling of the orbitals or slight distortion can give a site a gradient or an asymmetry that the structure's symmetry forbids. Where it makes a site's atoms differ, the largest is given. An NQR line leaves out the hyperfine field of that order, which would split it.", "The remaining notes are on the crystal's structure and ground state.", "r²SCAN puts the magnetic metals Cr, Fe and Co too low in energy beside many of their compounds, so one that has been made can seem unstable, most of all where that element is among its competing phases.", "r²SCAN can give a metal moments that are too large, or that the real one lacks, and can choose the wrong order."], "caution": "Some of these results are doubtful; see the notes after them.", "values": {"sites": {"Ti": {"Vzz_1e21_V_per_m2": 1.79, "asymmetry": 0.03, "isotope": "49Ti", "quadrupole_coupling_size_MHz": 10.7, "highest_NQR_line_MHz": 2.29}, "Mn": {"Vzz_1e21_V_per_m2": -4.93, "asymmetry": 0.2, "isotope": "55Mn", "quadrupole_coupling_size_MHz": 39.3, "highest_NQR_line_MHz": 11.7}, "Co": {"Vzz_1e21_V_per_m2": -6.57, "asymmetry": 0.52, "Vzz_axis": "at 41° to its shortest bond (to Co)", "isotope": "59Co", "quadrupole_coupling_size_MHz": 66.7, "highest_NQR_line_MHz": 13.9}}}, "structure": {"cell": {"a": 5.088, "b": 4.806, "c": 6.641}, "sites": [["Ti", "4e", 0, 0.25, 0.6335], ["Mn", "4c", 0.25, 0.25, 0.25], ["Co", "4a", 0, 0, 0]], "relaxed_in": "r²SCAN", "starting_structure": "a calculated one from the Alexandria database"}, "ground_state": {"method": "r²SCAN", "program": "dft", "energy_above_hull_meV_per_atom": 53, "magnetic_order": "ferrimagnetic"}, "notes_on_the_results": {"notes": ["By Löwdin's projections, Co's d orbitals hold 7.81 electrons, and dxy + dx²−y² − (dxz + dyz)/2 − dz² is −0.10, with z along the axis of Vzz. These counts move charge from anions to cations, so they compare only between sites with like neighbours, and to about 0.03 electron. A positive imbalance makes Vzz more positive, but uneven p orbitals, which aren't counted, often outweigh it.", "At Ti and Mn, a coarser mesh of k-points may change the gradient by up to a quarter, or by 0.04 × 10²¹ V/m² where it is small."]}, "run_times": {"this_property": ["r²SCAN single point with electric field gradients, 2 runs (6 atoms, spin-polarised): 42 s (13×13×13 k-mesh) and 96 s (17×17×17 k-mesh) on 16 vCPUs (AMD EPYC).", "r²SCAN single point (6 atoms, 10×10×10 k-mesh, spin-polarised): 2.5 min on 4 vCPUs (AMD EPYC).", "Together these used 47 vCPU-minutes."]}}